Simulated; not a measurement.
{"material": "amorphous B₀.₈Hf₀.₂O₁.₃₇N₀.₁₅ on monolayer WSe₂", "family": "amorphous insulators on monolayer channels", "design": {"channel": "WSe2", "host": "B", "guest": "Hf", "share": 0.2, "nitrogen": 0.1}, "what": "one periodic stack of amorphous B₀.₈Hf₀.₂O₁.₃₇N₀.₁₅ and monolayer WSe₂, with two interfaces", "formula": "Hf12W12B48H8N10O85Se24", "method": "A stack is periodic, with one perfect trigonal prismatic sheet of 12 formula units between the two faces of a film of the insulator. The film was melted and quenched alone by the learned potential PET-MAD, with every mass set to 25 u, and four hydrogens on each face, which extra anions balance (two H₂O in an oxide). Restraints kept it within 21 Å, the anions apart, and each hydrogen on an anion near its face. That potential, with D3's dispersion, laid the sheet on the film and set the stack's height. Then r²SCAN+rVV10 relaxed its atoms for up to about eight steps at Γ, and r²SCAN at one other k-point lined up the sheet and the film's middle by the potentials at their atoms. The insulator's edges are medians over 6 cells of the glass alone, which PET-MAD quenched and r²SCAN relaxed. They are from PBE0 with 1/ε∞ of exact exchange, in one snapshot of PET-MAD's zero-point and 300 K vibrations. The sheet is cut from the 2H crystal, as r²SCAN+rVV10 relaxes that. Its edges are the free sheet's in HSE06, each moved as spin–orbit coupling moves r²SCAN's. The code is our DFT code, but for the crystal, the spin–orbit shifts and the glass's ε∞, which are VASP's.", "check_against_measurements": {"summary": "This method failed its check, against 20 barriers for holes by photoemission on MoS₂ and WS₂ of one or more layers. A change of insulator was 1.31 eV off (root mean square), where 0.5 was allowed and predicting no change gives 1.28. The values were 1.0 eV off, and the worst, one each of TiO₂ and ZnO, 2.5 eV. Three changes of channel on silica were 0.95 eV off, against 0.57. Six conduction edges by internal photoemission were from 0.4 eV too low to 1.4 eV too high. These figures are from before hydrogen was tethered to the anions in the melt. The channel's gap, which the barrier for electrons subtracts, is unchecked, as are the density, the permittivity and the bonds.", "properties": {}}, "caveats": ["The barriers rest on the dipoles of the film's faces, which the potential and the assumed amount of hydrogen set, and the standard errors leave that out. The potential feels no long-range field, and nothing keeps a film unpolarised. So a stack's barriers are for the film's middle, between faces whose own can differ by 2 eV. An insulator that is grown on a sheet may meet it quite differently, and its screening of the sheet's gap isn't included.", "A stack has a gap if r²SCAN gives it over 0.3 eV at its one k-point. The others are averaged in, and the mean is unsound if they are the majority.", "By our own rule, a cell is partly crystallised if its cations' strongest Bragg peak is over half a perfect crystal's. Glassy ones have 0.15 to 0.4 of it, and some lie between.", "The hybrid's gaps of these glasses can miss those of real films by about 2 eV either way. Silica's is 9.9 eV against a measured 8.9 (Afanas'ev and Stesmans, 2000).", "The quick quench leaves defects in some films, such as molecules of water, or silicon with under four anions."], "this_stack": {"electron_barrier_ev": 1.315, "hole_barrier_ev": 4.919, "r2scan_gap_at_one_k_point_ev": 1.928}, "mean_of_all_stacks": {"electron_barrier_ev": 2.152, "hole_barrier_ev": 4.079, "percent_with_a_gap": 100.0}, "partly_crystallised": false, "strongest_bragg_peak_of_the_cations": 0.155, "closest_pair_across_without_hydrogen": {"atoms": "Se–O", "angstrom": 3.12}, "hydrogens_on_no_anion": 0, "oxygens_with_two_or_more_hydrogens": 0, "quench_ps": 15.3, "structure_from_learned_potential": {"lattice_angstrom": [[11.424, 0.0, 0.0], [-5.712, 9.894, 0.0], [0.0, 0.0, 29.385]], "sites_fractional": [["W", 0.1747, 0.6758, 0.0502], ["Se", 0.8413, 0.3414, 0.994], ["Se", 0.8428, 0.3431, 0.1076], ["W", 0.3411, 0.0081, 0.0508], ["Se", 0.0079, 0.6754, 0.9936], ["Se", 0.0083, 0.6761, 0.107], ["W", 0.1743, 0.1747, 0.0503], ["Se", 0.8419, 0.8426, 0.9935], ["Se", 0.8422, 0.8422, 0.1068], ["W", 0.3414, 0.5094, 0.0498], ["Se", 0.0083, 0.175, 0.9937], ["Se", 0.0086, 0.1755, 0.1071], ["W", 0.5084, 0.8427, 0.0503], ["Se", 0.1742, 0.5087, 0.9935], ["Se", 0.1751, 0.5092, 0.1067], ["W", 0.5088, 0.3431, 0.0509], ["Se", 0.1756, 0.0086, 0.9938], ["Se", 0.1741, 0.0084, 0.107], ["W", 0.6758, 0.6763, 0.0502], ["Se", 0.3423, 0.3416, 0.9937], ["Se", 0.3405, 0.3429, 0.1062], ["W", 0.8419, 0.0087, 0.0505], ["Se", 0.5091, 0.6764, 0.9935], ["Se", 0.5081, 0.6759, 0.1063], ["W", 0.6764, 0.1756, 0.0514], ["Se", 0.3418, 0.8429, 0.9935], ["Se", 0.3413, 0.8417, 0.1071], ["W", 0.842, 0.5089, 0.0505], ["Se", 0.5099, 0.176, 0.9957], ["Se", 0.5079, 0.1757, 0.1075], ["W", 0.0081, 0.8423, 0.0501], ["Se", 0.675, 0.5086, 0.9939], ["Se", 0.6756, 0.5098, 0.107], ["W", 0.008, 0.3418, 0.0505], ["Se", 0.6757, 0.0096, 0.9941], ["Se", 0.6751, 0.0077, 0.1075], ["O", 0.8637, 0.6815, 0.8119], ["B", 0.1732, 0.6408, 0.7896], ["B", 0.5096, 0.6047, 0.6221], ["O", 0.2256, 0.722, 0.7509], ["Hf", 0.694, 0.2005, 0.6153], ["O", 0.7511, 0.0701, 0.7738], ["O", 0.2249, 0.3828, 0.7659], ["B", 0.6579, 0.6827, 0.2135], ["O", 0.4689, 0.692, 0.6377], ["O", 0.7052, 0.4056, 0.6078], ["O", 0.8769, 0.2895, 0.7412], ["O", 0.6085, 0.0063, 0.6249], ["Hf", 0.2396, 0.1623, 0.6384], ["B", 0.7611, 0.1892, 0.76], ["B", 0.4378, 0.0467, 0.8676], ["O", 0.435, 0.6478, 0.4679], ["O", 0.4873, 0.0163, 0.4674], ["O", 0.8757, 0.7875, 0.657], ["B", 0.9849, 0.555, 0.6569], ["Hf", 0.1284, 0.1967, 0.743], ["O", 0.0243, 0.5128, 0.6169], ["B", 0.1169, 0.9011, 0.5003], ["O", 0.6559, 0.0568, 0.351], ["O", 0.2088, 0.1605, 0.2098], ["O", 0.4156, 0.5702, 0.8021], ["Hf", 0.6131, 0.0338, 0.4175], ["O", 0.5527, 0.1644, 0.3133], ["O", 0.0383, 0.5665, 0.7938], ["O", 0.7456, 0.2626, 0.6773], ["B", 0.2362, 0.279, 0.4361], ["O", 0.1542, 0.6726, 0.3547], ["O", 0.854, 0.9402, 0.287], ["B", 0.2323, 0.5304, 0.559], ["O", 0.2117, 0.976, 0.4688], ["N", 0.1921, 0.8721, 0.2796], ["B", 0.222, 0.3981, 0.3708], ["B", 0.4543, 0.1999, 0.5639], ["O", 0.588, 0.6277, 0.5855], ["B", 0.9243, 0.9347, 0.3248], ["O", 0.4767, 0.753, 0.8506], ["O", 0.6957, 0.9145, 0.4246], ["O", 0.2998, 0.2209, 0.4101], ["O", 0.9676, 0.4854, 0.317], ["O", 0.2498, 0.1385, 0.7641], ["B", 0.341, 0.2004, 0.2151], ["O", 0.8259, 0.9519, 0.6835], ["O", 0.5563, 0.4831, 0.5058], ["B", 0.9983, 0.3987, 0.5902], ["B", 0.8432, 0.3841, 0.3289], ["O", 0.3324, 0.5011, 0.5489], ["O", 0.9904, 0.703, 0.3174], ["O", 0.5365, 0.1543, 0.5733], ["O", 0.6464, 0.1933, 0.7675], ["O", 0.4166, 0.2735, 0.8193], ["O", 0.8791, 0.2853, 0.5889], ["O", 0.1026, 0.4182, 0.5625], ["O", 0.1778, 0.0422, 0.8785], ["B", 0.9441, 0.7759, 0.8425], ["O", 0.1528, 0.8723, 0.542], ["O", 0.9901, 0.4976, 0.4384], ["Hf", 0.3985, 0.1176, 0.4573], ["O", 0.5957, 0.3368, 0.4552], ["O", 0.0182, 0.692, 0.6471], ["B", 0.0751, 0.8375, 0.3048], ["Hf", 0.5652, 0.6793, 0.5214], ["O", 0.4386, 0.1403, 0.8976], ["B", 0.9551, 0.7457, 0.677], ["B", 0.3547, 0.4867, 0.7662], ["Hf", 0.58, 0.9239, 0.8177], ["O", 0.9771, 0.0008, 0.2167], ["O", 0.2524, 0.6322, 0.8225], ["O", 0.9151, 0.028, 0.6101], ["B", 0.3472, 0.8314, 0.7393], ["B", 0.8532, 0.3496, 0.7033], ["B", 0.1901, 0.9443, 0.8557], ["Hf", 0.8993, 0.5861, 0.7623], ["B", 0.6319, 0.4427, 0.4853], ["O", 0.7901, 0.2601, 0.3084], ["N", 0.9319, 0.491, 0.6968], ["O", 0.0808, 0.2066, 0.261], ["B", 0.324, 0.6394, 0.4503], ["O", 0.2073, 0.6019, 0.4767], ["B", 0.8932, 0.8783, 0.5117], ["B", 0.6181, 0.2955, 0.7579], ["Hf", 0.1137, 0.7177, 0.58], ["O", 0.9567, 0.003, 0.5337], ["O", 0.3507, 0.9001, 0.6996], ["B", 0.5697, 0.628, 0.7209], ["B", 0.4664, 0.1507, 0.3475], ["O", 0.3155, 0.9539, 0.8494], ["N", 0.8826, 0.6157, 0.5642], ["Hf", 0.463, 0.834, 0.6028], ["B", 0.3174, 0.2444, 0.3631], ["O", 0.2849, 0.8417, 0.6224], ["O", 0.1929, 0.3569, 0.4152], ["N", 0.2821, 0.3378, 0.3429], ["B", 0.0868, 0.12, 0.2304], ["O", 0.3745, 0.1911, 0.3368], ["O", 0.9683, 0.0864, 0.7803], ["O", 0.0832, 0.8343, 0.8374], ["O", 0.0433, 0.9343, 0.3158], ["O", 0.9805, 0.8433, 0.4908], ["B", 0.7838, 0.5129, 0.588], ["Hf", 0.7909, 0.3846, 0.4295], ["B", 0.3354, 0.3894, 0.3003], ["O", 0.5528, 0.0458, 0.8577], ["O", 0.529, 0.8193, 0.545], ["B", 0.2901, 0.913, 0.662], ["B", 0.2206, 0.6125, 0.3724], ["O", 0.3164, 0.6745, 0.4054], ["O", 0.2534, 0.6571, 0.5687], ["B", 0.9327, 0.032, 0.6558], ["O", 0.4546, 0.4792, 0.6439], ["B", 0.3952, 0.435, 0.6849], ["O", 0.7646, 0.9329, 0.8248], ["N", 0.4409, 0.5171, 0.7257], ["O", 0.4047, 0.2016, 0.521], ["N", 0.7575, 0.7985, 0.221], ["B", 0.0052, 0.0698, 0.5738], ["N", 0.6866, 0.722, 0.7109], ["O", 0.2427, 0.0011, 0.6579], ["O", 0.7129, 0.4257, 0.7587], ["O", 0.7849, 0.5098, 0.4876], ["O", 0.0579, 0.1132, 0.6762], ["B", 0.3792, 0.6509, 0.826], ["B", 0.3828, 0.2178, 0.7768], ["O", 0.1991, 0.4931, 0.3533], ["O", 0.4842, 0.2487, 0.7467], ["O", 0.9739, 0.7468, 0.7213], ["B", 0.6674, 0.1558, 0.324], ["B", 0.8633, 0.9137, 0.2418], ["O", 0.0233, 0.608, 0.509], ["N", 0.8792, 0.9372, 0.3687], ["B", 0.4649, 0.4445, 0.2244], ["B", 0.8387, 0.0282, 0.794], ["B", 0.0766, 0.5682, 0.4718], ["O", 0.8961, 0.8125, 0.8792], ["O", 0.4425, 0.3289, 0.2032], ["N", 0.4017, 0.4457, 0.2647], ["O", 0.7747, 0.4018, 0.3647], ["O", 0.3772, 0.1092, 0.2289], ["Hf", 0.3042, 0.3101, 0.5415], ["B", 0.7877, 0.9241, 0.3964], ["B", 0.0362, 0.6191, 0.3298], ["O", 0.2273, 0.2597, 0.4806], ["O", 0.2905, 0.3039, 0.6876], ["B", 0.891, 0.5815, 0.5183], ["O", 0.4614, 0.873, 0.7638], ["N", 0.1455, 0.1737, 0.58], ["O", 0.4739, 0.1109, 0.3909], ["O", 0.4037, 0.2558, 0.5954], ["O", 0.7618, 0.2059, 0.4365], ["O", 0.7592, 0.7952, 0.5079], ["B", 0.7931, 0.8188, 0.6849], ["O", 0.5608, 0.5628, 0.2024], ["H", 0.2504, 0.9633, 0.2652], ["H", 0.2148, 0.8023, 0.269], ["H", 0.471, 0.1505, 0.2375], ["H", 0.9927, 0.1722, 0.2745], ["H", 0.8045, 0.7912, 0.8739], ["H", 0.5279, 0.2065, 0.9072], ["H", 0.3399, 0.2425, 0.8393], ["H", 0.2617, 0.1014, 0.8941]]}, "structure_after_r2scan": {"lattice_angstrom": [[11.424, 0.0, 0.0], [-5.712, 9.894, 0.0], [0.0, 0.0, 29.385]], "sites_fractional": [["W", 0.246, 0.7656, 0.0475], ["Se", 0.9129, 0.4322, 0.9909], ["Se", 0.9139, 0.4329, 0.1046], ["W", 0.4131, 0.0989, 0.0478], ["Se", 0.0792, 0.7659, 0.9907], ["Se", 0.0796, 0.7658, 0.1046], ["W", 0.2461, 0.266, 0.0474], ["Se", 0.9131, 0.9325, 0.9906], ["Se", 0.9127, 0.9321, 0.1048], ["W", 0.4128, 0.5997, 0.0468], ["Se", 0.079, 0.2652, 0.9907], ["Se", 0.0798, 0.2656, 0.1045], ["W", 0.5798, 0.9326, 0.0476], ["Se", 0.2455, 0.5993, 0.9903], ["Se", 0.2468, 0.5992, 0.1042], ["W", 0.5798, 0.4337, 0.0477], ["Se", 0.2461, 0.0988, 0.9912], ["Se", 0.2464, 0.0995, 0.1044], ["W", 0.7468, 0.7663, 0.0476], ["Se", 0.4131, 0.4325, 0.9903], ["Se", 0.412, 0.4338, 0.1034], ["W", 0.9128, 0.0984, 0.0477], ["Se", 0.5806, 0.7668, 0.9904], ["Se", 0.5791, 0.7653, 0.1042], ["W", 0.7474, 0.2659, 0.0481], ["Se", 0.4129, 0.9322, 0.9909], ["Se", 0.4128, 0.9321, 0.1045], ["W", 0.9129, 0.5991, 0.0477], ["Se", 0.5814, 0.2671, 0.9919], ["Se", 0.5798, 0.2664, 0.1046], ["W", 0.0789, 0.9322, 0.0478], ["Se", 0.7466, 0.5995, 0.9907], ["Se", 0.7466, 0.5996, 0.1046], ["W", 0.0798, 0.4325, 0.0475], ["Se", 0.7465, 0.0993, 0.9909], ["Se", 0.7463, 0.0984, 0.1047], ["O", 0.8595, 0.6718, 0.811], ["B", 0.1478, 0.6103, 0.7865], ["B", 0.4973, 0.5833, 0.621], ["O", 0.2078, 0.6941, 0.7486], ["Hf", 0.6739, 0.1791, 0.6145], ["O", 0.7326, 0.0791, 0.7904], ["O", 0.2021, 0.3561, 0.7641], ["B", 0.6389, 0.6683, 0.2155], ["O", 0.4631, 0.6757, 0.6367], ["O", 0.6825, 0.3806, 0.6016], ["O", 0.8367, 0.2682, 0.7409], ["O", 0.6021, 0.9868, 0.6231], ["Hf", 0.2103, 0.1309, 0.6389], ["B", 0.7293, 0.1809, 0.7668], ["B", 0.4321, 0.0214, 0.8746], ["O", 0.4214, 0.6166, 0.4672], ["O", 0.4701, 0.9946, 0.4676], ["O", 0.8598, 0.76, 0.6554], ["B", 0.9661, 0.5317, 0.6559], ["Hf", 0.099, 0.1732, 0.7396], ["O", 0.0128, 0.4921, 0.617], ["B", 0.1066, 0.8806, 0.501], ["O", 0.6555, 0.0459, 0.3526], ["O", 0.1856, 0.1454, 0.2219], ["O", 0.3926, 0.5442, 0.7998], ["Hf", 0.5988, 0.0124, 0.4178], ["O", 0.5537, 0.1564, 0.3154], ["O", 0.0118, 0.5394, 0.7883], ["O", 0.7031, 0.2382, 0.6769], ["B", 0.2193, 0.2571, 0.4366], ["O", 0.1348, 0.6508, 0.3583], ["O", 0.8339, 0.8963, 0.2969], ["B", 0.2186, 0.508, 0.5593], ["O", 0.2004, 0.9614, 0.4702], ["N", 0.2305, 0.903, 0.2997], ["B", 0.2001, 0.373, 0.3714], ["B", 0.4308, 0.1733, 0.5655], ["O", 0.5777, 0.6052, 0.5849], ["B", 0.9179, 0.913, 0.3328], ["O", 0.4432, 0.7196, 0.8509], ["O", 0.6715, 0.8855, 0.4244], ["O", 0.2935, 0.2091, 0.4115], ["O", 0.9497, 0.4853, 0.3131], ["O", 0.2164, 0.1058, 0.7557], ["B", 0.3177, 0.1898, 0.2168], ["O", 0.7954, 0.9143, 0.6802], ["O", 0.5504, 0.4654, 0.5053], ["B", 0.9839, 0.3773, 0.5904], ["B", 0.8393, 0.3751, 0.3294], ["O", 0.3178, 0.4769, 0.55], ["O", 0.004, 0.7137, 0.3149], ["O", 0.5078, 0.1215, 0.5755], ["O", 0.6126, 0.1833, 0.7715], ["O", 0.3782, 0.2113, 0.8153], ["O", 0.8634, 0.2646, 0.5907], ["O", 0.0874, 0.3956, 0.5623], ["O", 0.177, 0.0258, 0.8767], ["B", 0.9443, 0.775, 0.8386], ["O", 0.1439, 0.852, 0.5427], ["O", 0.9801, 0.4648, 0.4426], ["Hf", 0.3878, 0.1011, 0.4578], ["O", 0.5868, 0.3132, 0.4573], ["O", 0.009, 0.6721, 0.6472], ["B", 0.0946, 0.8527, 0.3128], ["Hf", 0.5533, 0.6553, 0.5206], ["O", 0.4329, 0.1209, 0.9008], ["B", 0.9436, 0.7247, 0.6761], ["B", 0.332, 0.4599, 0.7642], ["Hf", 0.5512, 0.8925, 0.8201], ["O", 0.9549, 0.9863, 0.2273], ["O", 0.2217, 0.5959, 0.82], ["O", 0.8882, 0.9921, 0.607], ["B", 0.3272, 0.809, 0.7394], ["B", 0.8131, 0.325, 0.7022], ["B", 0.1874, 0.921, 0.8581], ["Hf", 0.8728, 0.5673, 0.7608], ["B", 0.625, 0.4227, 0.4858], ["O", 0.7903, 0.25, 0.3102], ["N", 0.8976, 0.4644, 0.6934], ["O", 0.0546, 0.1935, 0.2709], ["B", 0.3077, 0.6069, 0.4515], ["O", 0.1964, 0.572, 0.4803], ["B", 0.8791, 0.8524, 0.5093], ["B", 0.5856, 0.2823, 0.7559], ["Hf", 0.1032, 0.6966, 0.5807], ["O", 0.9376, 0.9782, 0.5303], ["O", 0.3313, 0.8802, 0.7004], ["B", 0.5506, 0.5954, 0.72], ["B", 0.4663, 0.1439, 0.3489], ["O", 0.3096, 0.9232, 0.8569], ["N", 0.8711, 0.597, 0.5643], ["Hf", 0.4531, 0.8149, 0.6019], ["B", 0.3164, 0.2388, 0.3648], ["O", 0.2747, 0.8208, 0.6226], ["O", 0.1669, 0.3261, 0.4152], ["N", 0.277, 0.3291, 0.345], ["B", 0.0628, 0.1056, 0.2411], ["O", 0.3824, 0.1944, 0.3388], ["O", 0.9336, 0.0673, 0.7744], ["O", 0.0811, 0.8148, 0.8375], ["O", 0.0483, 0.9386, 0.3231], ["O", 0.969, 0.8161, 0.4916], ["B", 0.7656, 0.4932, 0.5856], ["Hf", 0.7819, 0.3588, 0.4322], ["B", 0.3283, 0.3813, 0.3018], ["O", 0.5451, 0.016, 0.8651], ["O", 0.5164, 0.795, 0.5442], ["B", 0.2713, 0.8887, 0.6619], ["B", 0.1941, 0.5818, 0.3743], ["O", 0.2925, 0.6378, 0.4071], ["O", 0.2419, 0.6348, 0.5698], ["B", 0.9024, 0.997, 0.6528], ["O", 0.4352, 0.4564, 0.6419], ["B", 0.3706, 0.4115, 0.6823], ["O", 0.729, 0.8899, 0.8124], ["N", 0.4178, 0.4892, 0.7237], ["O", 0.3904, 0.1838, 0.5219], ["N", 0.7381, 0.782, 0.2261], ["B", 0.9814, 0.0395, 0.5714], ["N", 0.6709, 0.6825, 0.7093], ["O", 0.2141, 0.9684, 0.6568], ["O", 0.6818, 0.4125, 0.7553], ["O", 0.7777, 0.4898, 0.4879], ["O", 0.0265, 0.0823, 0.6736], ["B", 0.3501, 0.6187, 0.8248], ["B", 0.3488, 0.1809, 0.7707], ["O", 0.1651, 0.4612, 0.3545], ["O", 0.454, 0.2345, 0.7405], ["O", 0.9632, 0.7291, 0.7205], ["B", 0.667, 0.146, 0.3258], ["B", 0.8433, 0.8884, 0.2502], ["O", 0.0149, 0.587, 0.5109], ["N", 0.8746, 0.9103, 0.3779], ["B", 0.4437, 0.4339, 0.2227], ["B", 0.8079, 0.01, 0.792], ["B", 0.0662, 0.5399, 0.4752], ["O", 0.9007, 0.839, 0.867], ["O", 0.4068, 0.3172, 0.1997], ["N", 0.3911, 0.4361, 0.2656], ["O", 0.7753, 0.386, 0.3681], ["O", 0.3673, 0.1064, 0.2274], ["Hf", 0.2809, 0.2825, 0.5426], ["B", 0.7713, 0.8949, 0.4002], ["B", 0.0282, 0.6153, 0.3286], ["O", 0.2093, 0.2388, 0.4814], ["O", 0.2566, 0.285, 0.6828], ["B", 0.8824, 0.5632, 0.5189], ["O", 0.4401, 0.8548, 0.7652], ["N", 0.121, 0.1424, 0.5793], ["O", 0.47, 0.0993, 0.3921], ["O", 0.3761, 0.225, 0.5971], ["O", 0.7476, 0.1792, 0.4404], ["O", 0.7454, 0.7692, 0.5041], ["B", 0.7714, 0.7842, 0.6828], ["O", 0.5422, 0.551, 0.2012], ["H", 0.2808, 0.9922, 0.2832], ["H", 0.2589, 0.8383, 0.2878], ["H", 0.4638, 0.1503, 0.2242], ["H", 0.964, 0.1642, 0.2811], ["H", 0.8101, 0.8163, 0.8586], ["H", 0.5209, 0.1866, 0.9121], ["H", 0.3004, 0.1654, 0.8353], ["H", 0.253, 0.0791, 0.8968]]}, "definitions": "The barrier for holes is the channel's valence edge less the insulator's, and that for electrons is the insulator's conduction edge less the channel's. By our own rule, the glass's valence edge passes over one filled level for every 20 anions, which in oxides usually puts it 0.2 to 0.7 eV under the highest, and with nitrogen can put it further. Its conduction edge passes over up to as many empty levels that are spread over fewer than ten atoms.", "run_times": ["r²SCAN and HSE06 on the channel in our DFT code, 2 runs (3 to 12 atoms): 24 to 45 s each on 16 vCPUs (AMD EPYC, Intel Xeon).", "melt, quench and vibrations of the glass with PET-MAD, 6 runs (126 atoms): 2,631 to 3,437 s each on 4 vCPUs (AMD EPYC).", "r²SCAN relaxation of the glass in our DFT code, 6 runs (126 atoms): 269 to 983 s each on 16 vCPUs (AMD EPYC, Intel Xeon).", "levels of the glass in our DFT code, once with HSE06 and twice with dielectric-dependent PBE0, 6 runs (126 atoms): 377 to 813 s each on 16 vCPUs (AMD EPYC, Intel Xeon).", "melt and quench of the film with PET-MAD, 16 runs (163 atoms): 1,675 to 3,183 s each on 4 vCPUs (AMD EPYC, Intel Xeon).", "relaxation of the sheet on the film with PET-MAD and D3, 16 runs (199 atoms): 659 to 969 s each on 4 vCPUs (AMD EPYC).", "r²SCAN+rVV10 relaxation of the stack in our DFT code, 15 runs (199 atoms): 101 to 188 s each on 16 vCPUs (AMD EPYC).", "r²SCAN+rVV10 relaxation of the stack in our DFT code, with no result as it stopped with an error, 2 runs: 272 to 285 s each on 16 vCPUs (AMD EPYC)."]}